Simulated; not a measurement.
{"fragment": "H", "formula": "H", "covered_by": "I*, 9 in the cell, or 6.7 a nm²", "face": "Mo₃Si(110)", "about": "Part of a network of reactions for the thermal atomic layer deposition of Mo3Si on itself. The slab was cut from the crystal at rev-vdW-DF2's lattice (a = 4.891 Å), and is 6.7 Å thick, with its lowest 44% of atoms held and Si outermost. In rev-vdW-DF2 it had the lowest surface energy of 15 endings of 5 low-index faces that aren't polar, each in its smallest cell, at chemical potentials midway between those of the film's equilibria with its two neighbouring solids. In rev-vdW-DF2's tests of this slab with Cl, CO and an adatom, a finer k-mesh than the energies' moved an energy of adsorption by up to 0.008 eV (0.5%), a wider cell (where the site was the same) by 0.005 eV (0.3%), and more held layers by 0.05 eV (3.1%), where the percentages are of those energies' mean size.", "method": "Plane-wave PAW DFT in our DFT code. rev-vdW-DF2 made the structures and vibrations, from starts that learned potentials proposed, and r²SCAN+rVV10, optB88-vdW and RPBE are single points on those structures. optB88-vdW is close kin to rev-vdW-DF2, so their agreement shows little. RPBE has no dispersion, so it binds large fragments too weakly, to the slab and to each other. A star marks what is adsorbed. Energies are electronic, with no zero-point energy unless they say so. PET-MAD ran with D3 dispersion. The slab is Mo48Si24, with its lowest 32 atoms held, in a cell of 1.35 nm² by 22.5 Å, with a dipole correction. Its k-mesh is 2×2 shifted for structures and 3×3 shifted for energies, which are extrapolated from a Gaussian smearing of 0.2 eV. Each energy had a search for lower electronic states. rev-vdW-DF2's also tested for a magnet, and the other methods have spin only where it found one. In a bond or a structure the slab's atoms are marked (s) and the layer's (l), and z is from the slab's highest atom under the layer alone. Atoms count as bonded within 1.22 times the sum of their covalent radii plus 0.1 Å, and hollows of different stacking aren't told apart. Wavenumbers are with the slab held still, so by the reduced mass the stretch of a bond to one of its atoms is too low, by up to about half where that atom is much the lighter. The layer is held still too, so the stretch of a heavy atom's bond to one of its light atoms can be several times too low. The layer's copies are spectators, and whatever the equation names is added to them. Every structure has that same count, which stay whole on the slab but are arranged anew, and its energy is taken against the layer alone, as its own search arranged it, which needn't be the lowest way. What is added can squeeze the spectators into the rest of a small cell, which can cost more than on a wide face at this coverage. Only a metal atom that is added, bare or in a complex, may bond to spectators, and not if one of its ligands is their like. Any other bond to one counts as another species, and so as another step. Whether such a layer would form, or last at a process's temperature, isn't tested here.", "the_layer_alone_in_rev-vdW-DF2": {"copies_by_their_bonds": {"I to 1 Mo and 1 Si": 7, "I to 1 Mo": 1, "I to 1 Si": 1}}, "known_errors": ["Against 9 binding energies of H, O and small molecules on Ru, Rh and Ir, derived from measurements, the mean absolute error was 0.33 eV (29% of the mean size) in rev-vdW-DF2, 0.49 (43%) in r²SCAN+rVV10, 0.33 (29%) in optB88-vdW and 0.29 (25%) in RPBE. In rev-vdW-DF2, all of them were too strong. RPBE's error is mostly that of NH₃ and two alkanes, which it binds too weakly or not at all. In rev-vdW-DF2, 7 differences between them of over 0.2 eV (0.61 on average) were 25% off, and 100% had the right sign. So rev-vdW-DF2 missed our pass mark (0.2 eV and 25%, with differences under 50% off and 85% right in sign). Trends between faces are barely tested. No measured case had a halogen, a precursor or a large ligand, or was on Mo or a compound.", "That check is of clean faces. Among spectators only two values were checked, water's binding among O on Ru and CO's barrier to burning among O on Rh (with 0.44 of a layer, against the measured 0.5), and the mean absolute error was 0.18 eV (20% of the mean size) in rev-vdW-DF2, 0.33 (37%) in r²SCAN+rVV10, 0.18 (21%) in optB88-vdW and 0.27 (30%) in RPBE. These are too few for a pass.", "A lower arrangement may exist. A fragment that is no step's reactant has seldom had such a start.", "Of 161 random states and tops on covered faces, a search twice as long from another seed found one lower by over 0.1 eV for 29 (18%), by 1.12 eV at most, and only a higher one for 25. It found one for 1 of the 2 that had none.", "In 14 random cases with no spin in the narrower cells, VASP's r²SCAN+rVV10 gave the saddles' heights over their two ends within 0.008 eV of this program's on average (1.0% of their mean size), and 0.04 eV at worst."], "search": "The learned potential PET-MAD relaxed 64 starts, and then 32 changes to the lowest. Some were set aside, as a spectator rose out of contact with the slab (5 starts); it bonded to a spectator (4 starts); two spectators came within bonding distance (1 start). Another learned potential relaxed the lowest again. DFT relaxed 5 of the proposed structures.", "reaction": "0.5 H2(g) → H*", "its_energy_eV": {"covered": {"rev-vdW-DF2": -0.06, "r²SCAN+rVV10": -0.09, "optB88-vdW": 0.01, "RPBE": 0.11, "range": "0.20 eV, of values near zero (0.10 eV without RPBE)", "signs": "differ, but only by RPBE's"}, "clean": {"rev-vdW-DF2": -0.09, "r²SCAN+rVV10": -0.14, "optB88-vdW": -0.02, "RPBE": 0.07}}, "rise_from_the_clean_face_eV": {"rev-vdW-DF2": 0.03, "r²SCAN+rVV10": 0.05, "optB88-vdW": 0.03, "RPBE": 0.04, "range": "0.02 eV, of values near zero (0.02 eV without RPBE)", "signs": "too near zero to tell"}, "in_rev-vdW-DF2": {"bonded": "H to 3 Mo", "bonded_on_the_clean_face": "H to 3 Mo", "bonds_to_the_slab_Å": {"H1–Mo(s)": [1.91, 1.93, 1.93]}, "bader_charge_e": -0.36, "work_function_eV": {"the_layer_alone": 4.97, "with_it": 4.97}, "wavenumbers_cm-1": "900 933 1288", "to_the_nearest_spectators_Å": ["H1–I(l) 2.96", "H1–I(l) 3.43", "H1–I(l) 4.17"], "structure_Å": "H1 0.00 0.00 -0.40; Mo(s) 0.75 -1.18 -1.73; Mo(s) -1.29 0.27 -1.78; Mo(s) 1.14 1.52 -0.73; I(l) 0.24 1.70 2.01; I(l) -2.51 -0.90 1.77; I(l) 0.56 -3.29 2.10"}, "run_times": ["a search for a fragment's layers with the learned potential PET-MAD (84 atoms): 1,198 s on 16 vCPUs (AMD EPYC).", "anneals by molecular dynamics, and relaxations with a learned potential, and not DFT (81 atoms): 72 s on one shared H100.", "relaxations with a learned potential, and not DFT, 2 runs (81 to 82 atoms): 1 to 2 s each on one shared H100.", "rev-vdW-DF2 relaxation of a slab in our DFT code, 10 runs (81 to 82 atoms): 61 to 194 s each on 16 vCPUs (AMD EPYC, Intel Xeon).", "rev-vdW-DF2 single point on a slab in our DFT code, with a search for lower electronic states, 4 runs (81 to 82 atoms): 25 to 450 s each on 16 vCPUs (AMD EPYC).", "a search for a fragment's poses with the learned potential PET-MAD (73 atoms): 51 s on 16 vCPUs (AMD EPYC).", "a search for a fragment's poses among spectators with the learned potential PET-MAD (82 atoms): 301 s on 16 vCPUs (Intel Xeon).", "r²SCAN+rVV10 single point on a slab in our DFT code, with a search for lower electronic states, 2 runs (81 to 82 atoms): 224 to 248 s each on 16 vCPUs (AMD EPYC, Intel Xeon).", "optB88-vdW single point on a slab in our DFT code, with a search for lower electronic states, 2 runs (81 to 82 atoms): 53 to 84 s each on 16 vCPUs (AMD EPYC).", "RPBE single point on a slab in our DFT code, with a search for lower electronic states, 2 runs (81 to 82 atoms): 45 to 57 s each on 16 vCPUs (AMD EPYC).", "rev-vdW-DF2 force constants of an adsorbate by finite differences in our DFT code (82 atoms): 86 s on 16 vCPUs (AMD EPYC)."]}